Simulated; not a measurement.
{"formula": "MgPd2F8", "space_group": "C2/m", "property": "electric field gradients and quadrupole couplings", "method": {"name": "r²SCAN", "program": "dft", "known_error": "In our tests on 74 crystals, none a known magnet or with a U, 83 quadrupole couplings lay typically 10% from the measured ones, but small ones can be far off, and in four salts with nearly degenerate d orbitals Fe's Mössbauer splittings were mostly 1.6 to 3 times too large."}, "notes": ["The gradients are for atoms at rest. Vzz is the tensor's principal value of largest size. A coupling is the size of eQVzz/h, for the isotope's tabulated quadrupole moment Q (Stone, IAEA, INDC(NDS)-0833, 2021). A site's number counts its element's sites in the structure's order.", "The gradients are those of the magnetic state, whose order, uneven filling of the orbitals or slight distortion can give a site a gradient or an asymmetry that the structure's symmetry forbids. Where it makes a site's atoms differ, the largest is given. An NQR line leaves out the hyperfine field of that order, which would split it.", "The remaining notes are on the crystal's structure and ground state.", "r²SCAN can choose the wrong magnetic order, or give one to a crystal that really has none."], "caution": "The crystal's structure or ground state is in some doubt; see the notes after the results.", "values": {"sites": {"Mg": {"Vzz_1e21_V_per_m2": -1.0, "asymmetry": 0.49, "Vzz_axis": "at 20° to its shortest bond (to F)", "isotope": "25Mg", "quadrupole_coupling_size_MHz": 4.83, "highest_NQR_line_MHz": 1.39}, "Pd": {"Vzz_1e21_V_per_m2": null}, "F1": {"Vzz_1e21_V_per_m2": 21.2, "asymmetry": 0.1}, "F2": {"Vzz_1e21_V_per_m2": -16.3, "asymmetry": 0.2}, "F3": {"Vzz_1e21_V_per_m2": 19.8, "asymmetry": 0.15}}}, "structure": {"cell": {"a": 9.028, "b": 6.631, "c": 4.541, "beta": 94.04}, "sites": [["Mg", "2a", 0, 0, 0], ["Pd", "4i", 0.3753, 0, 0.7499], ["F", "4i", 0.1622, 0, 0.7381], ["F", "4i", 0.404, 0, 0.2487], ["F", "8j", 0.1187, 0.2086, 0.2379]], "relaxed_in": "r²SCAN", "starting_structure": "a calculated one from the Alexandria database"}, "ground_state": {"method": "r²SCAN", "program": "dft", "energy_above_hull_meV_per_atom": 79, "magnetic_order": "antiferromagnetic", "kind_of_order_is_decided_in_this_method": false}, "notes_on_the_results": {"notes": ["In 10²¹ V/m², Vzz comes out as +3.05 (asymmetry 0.23) at Pd. That isn't given as a value, since it's what is left of large parts that cancel, on which our codes have disagreed.", "The remaining notes are on the crystal's structure and ground state.", "The magnetic order is undecided, since a start with parallel spins from this structure ends lower.", "Relaxed from the crystal's structure, a start with parallel spins ends as low or lower, so the magnetic order is in doubt.", "Without a U, the gap in r²SCAN of a compound with moments on an open d shell can be several times too narrow."]}, "run_times": {"this_property": ["r²SCAN single point with electric field gradients (22 atoms, 168 k-points, spin-polarised): 30 s on 16 vCPUs (AMD EPYC)."]}}